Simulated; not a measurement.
{"formula": "CuCoPtS4", "space_group": "Imma", "property": "elastic stiffness", "method": {"name": "r²SCAN, from the stresses under strains of about 1% with the atoms relaxed, at 0 K", "program": "dft", "known_error": "In our tests of r²SCAN on semiconductors and insulators without moments, the bulk modulus was typically 6% from the measured one (167 crystals), and the shear modulus 4%, mostly too high (57)."}, "notes": ["The constants are the independent ones, in Voigt's notation, with x along a and y in the plane of a and b.", "The first three moduli are a polycrystal's, as Hill's means of Reuss's and Voigt's bounds, and they give the sound speeds and the Debye temperature. The hydrostatic bulk modulus is a single crystal's, in the limit of zero pressure. The minimum conductivity is Cahill's estimate of what vibrations alone would carry in the same solid fully disordered, at high temperature, and isn't the crystal's.", "An elastically stable crystal can still have unstable vibrations.", "The values leave out spin–orbit coupling.", "The remaining notes are on the crystal's structure and ground state.", "r²SCAN puts Cu's and Ag's filled d levels too high, so such a compound's gap is typically 0.6 to 1.1 eV too narrow, and can close."], "structure": {"cell": {"a": 6.775, "b": 6.952, "c": 9.717}, "sites": [["Cu", "4e", 0, 0.25, 0.6305], ["Co", "4c", 0.25, 0.25, 0.25], ["Pt", "4a", 0, 0, 0], ["S", "8h", 0, 0.0297, 0.2445], ["S", "8i", 0.2369, 0.25, 0.0171]], "relaxed_in": "r²SCAN", "starting_structure": "a calculated one from the Alexandria database"}, "values": {"bulk_modulus_GPa": 119, "shear_modulus_GPa": 58.5, "young_modulus_GPa": 151, "poisson_ratio": 0.29, "elastically_stable": true, "elastic_constants_GPa": {"C11": 197, "C12": 72.5, "C13": 81.6, "C22": 201, "C23": 87.5, "C33": 191, "C44": 64.1, "C55": 62.3, "C66": 52.0}, "density_g_per_cm3": 6.47, "hydrostatic_bulk_modulus_GPa": 119, "bulk_modulus_bounds_GPa": [119, 119], "shear_modulus_bounds_GPa": [58.3, 58.8], "universal_anisotropy_index": 0.05, "bulk_over_shear_modulus": 2.03, "young_moduli_along_x_y_z_GPa": [154, 153, 138], "linear_compressibilities_along_x_y_z_per_TPa": [2.94, 2.72, 2.73], "longitudinal_sound_speed_km_per_s": 5.52, "transverse_sound_speed_km_per_s": 3.01, "mean_sound_speed_km_per_s": 3.36, "debye_temperature_K": 394, "minimum_lattice_thermal_conductivity_W_per_m_K": 1.0}, "ground_state": {"method": "r²SCAN", "program": "dft", "energy_above_hull_meV_per_atom": 0, "magnetic_order": "none"}, "run_times": {"this_property": ["r²SCAN relaxation in a fixed cell for the elastic constants, 7 runs (14 atoms, 6×6×6 k-mesh): from 12 s (1 step) to 30 s (4 steps) on 16 vCPUs (AMD EPYC), summing to 2.7 min."]}}